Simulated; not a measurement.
{"property": "core-level binding energies and their shifts (XPS)", "surface": "bare InP(110)", "species": "H2O2 (hydrogen peroxide), adsorbed whole. 1 of its O is bonded to 1 In of the surface.", "structure_from": "r²SCAN+rVV10 in our DFT code relaxed it, after a search with a learned potential. It's the lowest structure found in which the adsorbate stays whole, but the search also met a lower product of a reaction. In that functional it lies at -0.96 eV from the clean slab and the free adsorbate.", "series": ["Core levels after adsorption of oxidants on bare InP(110), changing the oxidant", "Core levels after adsorption of H2O2 on the bare (110) faces of zinc-blende semiconductors, changing the compound"], "slab": "The slab was cut from the bulk crystal, with 5 atomic layers and a bare, relaxed back. The lowest 2 are held. Here its cell has 30 In, 30 P, 2 O and 2 H in all, on 1.47 nm², which makes 0.68 of the added species per nm².", "definition": "A binding energy is the energy that takes one electron out of that atom's core shell, with the other electrons relaxed and the nuclei held, as in the main line of an X-ray photoelectron spectrum (XPS). It counts from the clean face's vacuum level, with the substrate's own lines held where they are on the clean face, as spectra are aligned in practice. A measured spectrum counts from the sample's Fermi level, and so lies several eV lower, so it's the distances between the lines here, the substrate's included, that compare with one. A shift is this line less the other, so that a positive one is a higher binding energy. Its initial-state part is the change in the depth of the shell's Kohn–Sham level without a hole, and its final-state part is the rest, which is negative where the hole is better screened. Satellites, multiplets and vibrations are left out.", "method": "Plane-wave PAW DFT in VASP 6.6.1, in r²SCAN, HSE06 and PBEsol, all on that one structure, with a cutoff of 450 eV, real-space projectors, Gaussian smearing of 0.05 eV, a shifted 2×2 mesh, and the Coulomb kernel cut off across the vacuum. The PAW files are In_d, P_GW, O and H. Each energy is the difference of two self-consistent total energies, with and without the hole (ΔSCF). The hole is spherical and has no spin, and the rest of the core is frozen. The runs have no spin. The electron leaves the slab. Our own classical correction turns the thin slab, with a hole in every cell, into a thick solid with one hole. It treats the hole as a charge in a layered dielectric (after Komsa and Pasquarello, Phys. Rev. Lett. 110, 095505, 2013), whose permittivity is the slab's own answer to a field in r²SCAN. With a hole the bands' fillings are held, with few or no empty bands, so VASP's warnings of too few bands and of their order are expected. The energy is minimised until a step gains under 3 meV, or for at most 16 steps (twice, if those still gain over 30), in PBEsol from the ground state's orbitals, and then in each other functional from the last one's. That aims at the state which grows out of the ground state, though where the hole pulls an empty level down, electrons can drift into it. HSE06 took one point of that mesh, plus r²SCAN's change from there to the whole mesh. Charges are Bader's, from critic2, and count the hole's own. They're only a rough guide to a shift, since a hole makes its atom's basin swell, and the border between two atoms of one element moves easily. So a species' gain of Bader electrons overstates what the hole draws from the slab, most of all where its atom is bonded to the surface. A bond here is a distance within about 0.4 Å of the sum of two covalent radii.", "scale": "The calculation gives only differences, so each functional is made to match one measured line of each element, which no shift depends on: O 1s at 539.9 eV in H2O gas (as given by Ozaki et al., 2016); In 3d5/2 at 443.9 eV from the Fermi level in indium (as given by the X-Ray Data Booklet), with HSE06 made to match r²SCAN on InMe3 gas instead; P 2p3/2 at 137.04 eV in PH3 gas (our estimate from the 136.87 eV of Perry et al., 1974, on a later calibration). ", "known_errors": "Our lab check was on bare and ended faces of Si, Ge, diamond and SiC, small organic molecules on Si and Ge, and bare III–V faces. r²SCAN missed 31 measured shifts between two lines of one element in one sample by 0.12 eV on average, or 25% of their mean size (HSE06 by 0.12 eV and PBEsol by 0.14 eV), and by 0.6 at most, and had the right sign in 24 of the 25 of 0.2 eV or more. It missed 6 distances between lines of unlike elements by 0.17 eV on average, or 0.06% (HSE06 by 0.16 eV and PBEsol by 0.24 eV), and by 0.3 at most. In a change of those from one species or surface to another it missed by 0.23 eV, or 25% of the changes' mean size. That met our own marks. It had no case like this one, with such a species on this sort of substrate, so these values' errors may be larger. The scale of In is set in a metallic crystal, and carries over to other materials less well. On such scales r²SCAN's binding energies of gases were off from measurements by -0.1 to +0.1 eV for Sn, -1.2 to -0.3 eV for Ti, -1.1 to -0.3 eV for Cr, +0.3 to +0.4 eV for Fe and +0.2 to +0.9 eV for Co (at most 0.3%), and no other element was tested. A distance between such a line and another element's has that error too, and shifts between like compounds should be surer. On the molecules by which we chose the PAW files, r²SCAN's shifts differed on average from those of all-electron PySCF, whose whole core relaxes, by 0.03 eV for O (2%; 8 molecules; 0.05 eV in the final-state part alone), 0.04 eV for In (2%; 3 molecules; 0.08 eV in the final-state part alone) and 0.25 eV for P (7%; 6 molecules; 0.10 eV in the final-state part alone). In tests on a few insulators and semiconductors, a line moved by 0.03 eV on average and 0.16 at most with the holes twice as far apart, at the same coverage (21 holes, in PBEsol); by 0.03 eV on average and 0.10 at most with a thicker slab (9 holes, in PBEsol); by 0.01 eV on average and 0.08 at most with a finer k-mesh (15 holes, in PBEsol); by 0.03 eV on average and 0.13 at most with a cutoff of 600 eV and exact projectors (9 holes, in r²SCAN). Between our thin slabs of one compound, the distance of the substrate's own lines from each other varies by up to about 0.4 eV (0.7 in SrTiO₃). No shift of a surface species from a free molecule was checked against measurements, and such a one also has the error of the face's vacuum level. The lines are for this coverage, and include the field of the species in the other cells. In three PBEsol tests outside metals, a quarter of the coverage moved a line by 0.14 to 0.37 eV, or 14 to 27% of the species' change to the vacuum level. A line also depends on its structure: bonds 0.02 Å shorter moved one molecule's Hf 4f by 0.22 eV.", "substrate": {"about": "Its own lines are of a hole on one atom near the clean slab's middle, which is only 4 Å under its outermost atoms, moved by their initial-state shifts to the mean of that element's atoms there.", "binding_energy_eV": {"In 3d5/2": {"r²SCAN": 449.21, "HSE06": 449.18, "PBEsol": 449.12}, "P 2p3/2": {"r²SCAN": 133.32, "HSE06": 133.34, "PBEsol": 133.51}}, "electronic_permittivity_in_the_slab's_middle_in_r²SCAN": 9.9, "change_of_the_vacuum_level_from_the_clean_face's_in_r²SCAN_eV": 0.15}, "lines": [{"line": "O 1s", "atom": "O1", "which_is": "O in H2O2, bonded to H and O, and to In of the surface", "atoms_like_it_with_itself": 1, "bond_lengths_ang": {"H": [0.99], "O": [1.44], "surface In": [2.36]}, "height_over_the_clean_face's_outermost_heavy_atom_ang": 1.1, "doubt": "Its energy was slow to settle, probably as electrons drifted into a level that the hole pulls down. So every functional's value may include some or all of that transfer, and a measured line may be split, or lie higher. ", "binding_energy_eV": {"r²SCAN": 538.67, "HSE06": 538.84, "PBEsol": 538.65}, "shifts": [{"from": "free H2O2's O bonded to H and O", "eV": {"r²SCAN": -2.21, "HSE06": -2.05, "PBEsol": -2.32}, "initial-state_part_in_r²SCAN_eV": 1.15, "final-state_part_in_r²SCAN_eV": -3.36}], "in_r²SCAN": {"bader_charge_without_and_with_the_hole_e": [-0.7, -0.51], "species'_gain_of_bader_electrons_with_the_hole": 0.48, "correction_for_the_hole's_images_already_included_eV": 2.08}}, {"line": "O 1s", "atom": "O2", "which_is": "O in H2O2, bonded to H and O", "atoms_like_it_with_itself": 1, "bond_lengths_ang": {"H": [0.99], "O": [1.44]}, "height_over_the_clean_face's_outermost_heavy_atom_ang": 1.9, "doubt": "Its energy was slow to settle, probably as electrons drifted into a level that the hole pulls down. So every functional's value may include some or all of that transfer, and a measured line may be split, or lie higher. ", "binding_energy_eV": {"r²SCAN": 537.83, "HSE06": 538.14, "PBEsol": 537.65}, "shifts": [{"from": "free H2O2's O bonded to H and O", "eV": {"r²SCAN": -3.05, "HSE06": -2.75, "PBEsol": -3.32}, "initial-state_part_in_r²SCAN_eV": 0.47, "final-state_part_in_r²SCAN_eV": -3.52}], "in_r²SCAN": {"bader_charge_without_and_with_the_hole_e": [-0.58, -0.4], "species'_gain_of_bader_electrons_with_the_hole": 0.59, "correction_for_the_hole's_images_already_included_eV": 2.05}}, {"line": "In 3d5/2", "atom": "In3", "which_is": "surface In bonded to 3 P, and to O of the species", "atoms_like_it_with_itself": 1, "bond_lengths_ang": {"P": [2.53, 2.53, 2.54], "species O": [2.36]}, "height_over_the_clean_face's_outermost_heavy_atom_ang": -0.5, "binding_energy_eV": {"r²SCAN": 449.36, "HSE06": 449.34, "PBEsol": 449.25}, "shifts": [{"from": "the substrate's own line", "eV": {"r²SCAN": 0.14, "HSE06": 0.16, "PBEsol": 0.13}, "initial-state_part_in_r²SCAN_eV": -0.12, "final-state_part_in_r²SCAN_eV": 0.26}], "in_r²SCAN": {"bader_charge_without_and_with_the_hole_e": [1.0, 1.16], "correction_for_the_hole's_images_already_included_eV": 1.96}}], "agreement_of_the_functionals": {"shifts_whose_sign_they_agree_on": 3, "shifts_whose_sign_they_disagree_on": 0, "their_mean_span": "0.29 eV, or 16% of the shifts' mean size"}, "clean_face's_top_atoms'_binding_energies_in_r²SCAN_eV": ["In bonded to 3 P, 0.7 Å deep: 449.51"], "structure": {"about": "In Å, with z along the outward normal. The atoms with lines are numbered, and the rest of the species and the slab's nearest atoms follow.", "cell_ang": [[12.486, 0.0, 0.0], [0.0, 11.772, 0.0], [0.0, 0.0, 21.0]], "atoms": ["O1 0.00 0.00 0.00", "O2 -1.09 -0.52 0.80", "In3 -0.33 1.69 -1.61", "H 0.59 -0.78 -0.16", "H -1.57 -1.10 0.16", "P -2.44 -2.79 -1.18", "P 1.70 -2.75 -1.16", "P 1.73 3.07 -1.11", "P -2.40 3.05 -1.08", "P -0.36 -0.02 -3.48", "In 1.71 -1.49 -3.41"]}, "run_times": ["the ground state of a slab in VASP, in PBEsol and then r²SCAN, with its answer to a field (64 atoms): 1,051 s on 16 vCPUs (AMD EPYC).", "the ground state of a slab in VASP, in PBEsol and then r²SCAN and then HSE06 (64 atoms): 1,458 s on 16 vCPUs (AMD EPYC).", "a core hole of a slab in VASP, in PBEsol and then r²SCAN, 3 runs (64 atoms): 419 to 599 s each on 16 vCPUs (AMD EPYC).", "a core hole of a slab in VASP, in PBEsol and then r²SCAN and then HSE06, 3 runs (64 atoms): 1,090 to 2,376 s each on 16 vCPUs (AMD EPYC, Intel Xeon)."]}